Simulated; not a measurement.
{"formula": "Ti4Au3Sn2", "space_group": "C2/m", "property": "orbital make-up of the electronic states", "method": {"name": "r²SCAN, with Löwdin's projections of the states", "program": "our DFT code", "known_error": "In our tests on 61 crystals, our DFT code and VASP agreed within 0.05 eV on a centre and 1 point on a share nine times in ten, but another choice of orbitals often changes a share by 10 to 60% of itself, and typically moves a centre by 0.1 eV, or by 0.3 for an early metal's d and 0.7 for a metal's p."}, "notes": ["Our DFT code projects the states on free atoms' orbitals, made orthogonal by Löwdin's method, and our own script averages over energy, so counts and shares are approximate.", "A shell's centre is the mean energy of the middle 80% of its filled states, over all its element's atoms, and its marks are the means around their 10% and 90% points. Its count includes its share of the bonds, so a formally empty shell has one too.", "Energies are from the Fermi level, and states are counted down to −12 eV, or −17 for Ti 3d, Sn 5s and Sn 5p. A shell may have gaps between its marks, so its centre is a mean and needn't be a level. Weight in a distant band can pull a mark far out, and the centre too.", "Densities of states are of both spins, and are converged to about 5%, except beside narrow peaks and in dips. Those at the Fermi level are averaged over about 0.1 eV, so beside a steep edge they take in its tail.", "The rest of the states lies in shells that aren't named, such as most elements' outer s, or in no orbital, as between the atoms. Most metals' empty p shells aren't projected on, so their neighbours' counts and shares take in part of that weight.", "These states are calculated without spin–orbit coupling, which would split Au 5d and Sn 5p.", "The remaining notes are on the crystal's structure and ground state.", "r²SCAN can give a metal moments that are too large, or that the real one lacks, and can choose the wrong order."], "structure": {"cell": {"a": 9.275, "b": 4.095, "c": 9.024, "beta": 109.33}, "sites": [["Ti", "4i", 0.0059, 0, 0.3389], ["Ti", "4i", 0.3349, 0, 0.112], ["Au", "2a", 0, 0, 0], ["Au", "4i", 0.3377, 0, 0.4336], ["Sn", "4i", 0.334, 0, 0.7794]], "relaxed_in": "r²SCAN", "starting_structure": "a calculated one from the Alexandria database"}, "values": {"filled_shells": {"Ti 3d": {"electrons_per_atom": 3.0, "centre_eV": -1.86, "lower_mark_eV": -5.4, "upper_mark_eV": -0.4}, "Au 5d": {"electrons_per_atom": 9.6, "centre_eV": -5.49, "lower_mark_eV": -6.5, "upper_mark_eV": -3.9}, "Sn 5s": {"electrons_per_atom": 1.5, "centre_eV": -8.35, "lower_mark_eV": -10.1, "upper_mark_eV": -3.3}, "Sn 5p": {"electrons_per_atom": 3.2, "centre_eV": -3.75, "lower_mark_eV": -6.8, "upper_mark_eV": -1.2}}, "states_at_the_fermi_level_per_eV_per_atom": 0.33, "mean_states_per_eV_per_atom_in_ranges_from_the_fermi_level": {"−1.5 to 0 eV": 0.63, "−0.3 to 0 eV": 0.35, "0 to 0.3 eV": 0.47, "0 to 1.5 eV": 1.11}, "shares_at_the_fermi_level_percent": {"Ti 3d": 73, "Sn 5p": 7, "Au 5d": 6, "Sn 5s": 1, "the rest": 12}, "states_at_the_fermi_level_per_eV_per_atom_of_its_element": {"Ti 3d": 0.55, "Au 5d": 0.06, "Sn 5s": 0.021, "Sn 5p": 0.11}}, "ground_state": {"method": "r²SCAN", "program": "our DFT code", "energy_above_hull_meV_per_atom": 48, "magnetic_order": "antiferromagnetic"}, "notes_on_the_results": {"notes": ["Within 1.5 eV of the Fermi level the density of states, per eV and atom and averaged over about 0.1 eV, is highest (1.51) at +1.20 eV. Within 1.5 eV of the Fermi level it is lowest (0.32) at −0.05 eV."]}, "run_times": {"this_property": ["Our DFT code, r²SCAN single point with density of states (18 atoms, 324 k-points, 2,312-point k-mesh for the density of states, spin-polarised): 4.2 min on 16 vCPUs (AMD EPYC)."]}}